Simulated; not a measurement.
{"formula": "V4GaAl3", "space_group": "C2/m", "property": "orbital make-up of the electronic states", "method": {"name": "r²SCAN, with Löwdin's projections of the states", "program": "our DFT code", "known_error": "In our tests on 61 crystals, our DFT code and VASP agreed within 0.05 eV on a centre and 1 point on a share nine times in ten, but another choice of orbitals often changes a share by 10 to 60% of itself, and typically moves a centre by 0.1 eV, or by 0.3 for an early metal's d and 0.7 for a metal's p."}, "notes": ["Our DFT code projects the states on free atoms' orbitals, made orthogonal by Löwdin's method, and our own script averages over energy, so counts and shares are approximate.", "A shell's centre is the mean energy of the middle 80% of its filled states, over all its element's atoms, and its marks are the means around their 10% and 90% points. Its count includes its share of the bonds, so a formally empty shell has one too.", "Energies are from the Fermi level, and states are counted down to −17 eV. A shell may have gaps between its marks, so its centre is a mean and needn't be a level. Weight in a distant band can pull a mark far out, and the centre too.", "Densities of states are of both spins, and are converged to about 5%, except beside narrow peaks and in dips. Those at the Fermi level are averaged over about 0.1 eV, so beside a steep edge they take in its tail.", "The rest of the states lies in shells that aren't named, such as most elements' outer s, or in no orbital, as between the atoms. Most metals' empty p shells aren't projected on, so their neighbours' counts and shares take in part of that weight.", "The remaining notes are on the crystal's structure and ground state.", "r²SCAN can give a metal moments that are too large, or that the real one lacks, and can choose the wrong order.", "r²SCAN's large moments on V made several metals' volumes over 5% too large in our tests."], "values": {"filled_shells": {"V 3d": {"electrons_per_atom": 4.0, "centre_eV": -1.97, "lower_mark_eV": -4.1, "upper_mark_eV": -0.7}, "Ga 4s": {"electrons_per_atom": 1.1, "centre_eV": -7.66, "lower_mark_eV": -10.1, "upper_mark_eV": -3.7}, "Ga 4p": {"electrons_per_atom": 2.5, "centre_eV": -3.97, "lower_mark_eV": -7.7, "upper_mark_eV": -1.6}, "Al 3p": {"electrons_per_atom": 2.4, "centre_eV": -3.95, "lower_mark_eV": -8.0, "upper_mark_eV": -1.6}}, "states_at_the_fermi_level_per_eV_per_atom": 0.36, "mean_states_per_eV_per_atom_in_ranges_from_the_fermi_level": {"−1.5 to 0 eV": 0.51, "−0.3 to 0 eV": 0.39, "0 to 0.3 eV": 0.41, "0 to 1.5 eV": 0.98}, "shares_at_the_fermi_level_percent": {"V 3d": 70, "Al 3p": 11, "Ga 4p": 4, "Ga 4s": 1, "the rest": 14}, "states_at_the_fermi_level_per_eV_per_atom_of_its_element": {"V 3d": 0.51, "Ga 4s": 0.025, "Ga 4p": 0.11, "Al 3p": 0.11}}, "structure": {"cell": {"a": 9.071, "b": 3.489, "c": 8.168, "beta": 116.79}, "sites": [["V", "4i", 0.2499, 0, 0.3743], ["V", "4i", 0.2508, 0, 0.8761], ["Ga", "2a", 0, 0, 0], ["Al", "2c", 0, 0, 0.5], ["Al", "4i", 0.4996, 0, 0.7502]], "relaxed_in": "r²SCAN", "starting_structure": "a calculated one from the Alexandria database"}, "ground_state": {"method": "r²SCAN", "program": "our DFT code", "energy_above_hull_meV_per_atom": 32, "magnetic_order": "antiferromagnetic"}, "notes_on_the_results": {"notes": ["Within 1.5 eV of the Fermi level the density of states, per eV and atom and averaged over about 0.1 eV, is highest (1.33) at +0.95 eV. Within 1.5 eV of the Fermi level it is lowest (0.32) at −0.45 eV."]}, "run_times": {"this_property": ["Our DFT code, r²SCAN single point with density of states (8 atoms, 11×11×11 k-mesh, 21×21×21 k-mesh for the density of states, spin-polarised): 4.9 min on 16 vCPUs (AMD EPYC)."]}}